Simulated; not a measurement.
{"formula": "ZrNbB3", "space_group": "Cmcm", "property": "optical response and colour of a metal", "method": {"name": "r²SCAN", "program": "dft", "known_error": "In our tests on 21 metals, its reflectance near 633 nm missed the measured one by 4 percentage points in the median, but by 19 to 28 in copper, TiN and AuAl₂, and in an earlier test by 38 in VN."}, "notes": ["The spectrum is that of independent particles, without local fields or spin–orbit coupling. The free electrons' damping isn't calculated, but taken as 0.1 eV. The transitions between bands are smeared by 0.1 eV, and their lifetimes, which would smooth peaks and dips, are left out.", "A reflectance is a flat surface's at normal incidence, and the colour is that of its mirror reflection in daylight. They and ε are means over polarisations. The film is free-standing and has that mean ε, and the sunlight is AM1.5G. The sphere is far smaller than the wavelength, and a value for a range is a mean over photon energy.", "The lowest plasmon is taken as the first energy at which ε₁ rises through zero with an ε₂ under 2, or under 5 if that zero is sharp. The strongest peak of energy loss can lie far higher. Over 8 eV ε₁ often grazes zero, so the plasmon can be many eV wide, and another zero could have counted. Its energy hasn't been tested against measurement."], "structure": {"cell": {"a": 3.43, "b": 19.72, "c": 3.172}, "sites": [["Zr", "4c", 0, 0.0702, 0.25], ["Nb", "4c", 0, 0.7957, 0.25], ["B", "4c", 0, 0.3829, 0.25], ["B", "4c", 0, 0.4766, 0.25], ["B", "4c", 0, 0.6663, 0.25]], "relaxed_in": "r²SCAN", "starting_structure": "a calculated one, made by putting other elements into a structure from the Materials Project or the Crystallography Open Database and relaxing it with the learned potential PET-OMat"}, "values": {"unscreened_plasma_energy_of_free_electrons_eV": 4.1, "least_unscreened_plasma_energy_over_polarisations_eV": 3.81, "polarisation_of_plasmon_and_onset": "along c", "lowest_plasmon_eV": 21.77, "interband_onset_eV": null, "reflectance_percent": {"450 nm": 49, "550 nm": 52, "633 nm": 52, "650 nm": 52}, "permittivity_at_633_nm": {"ε1": 4.1, "ε2": 22}, "interband_ε2": {"0.5 eV": 53, "0.75 eV": 41, "1 eV": 32, "1.25 eV": 28, "1.5 eV": 25, "2 eV": 21, "3 eV": 15, "5 eV": 10}, "colour_CIELAB": {"L*": 77, "a*": 0, "b*": 2, "C*": 2}, "sunlight_absorbed_by_an_opaque_piece_percent": 44, "daylight_through_a_10_nm_film_percent": 22, "width_of_hyperbolic_range_eV": 0.0, "absorption_of_a_small_sphere_in_water_um2_per_um3": {"400 to 700 nm": 13, "700 to 1350 nm": 5.0}, "mean_interband_ε2_from_800_to_2500_nm": 34}, "ground_state": {"method": "r²SCAN", "program": "dft", "energy_above_hull_meV_per_atom": 25, "magnetic_order": "none"}, "notes_on_the_results": {"notes": ["The free electrons' plasma energy is 4.10 eV (4.0 along a, 3.8 along b and 4.5 along c). The plasmon is given for light polarised along c, where the crystal conducts best. That polarisation's ε₁ first rises through zero at 1.49 eV, but with an ε₂ of 22 that is too damped to count as a plasmon. The lowest zero that is sharp, or has little loss, is the plasmon at 21.77 eV.", "For light polarised along c, the ε₂ of the transitions between bands is already over 1 at 0.3 eV, the lowest energy that is looked at, so no onset is given. A clear window, in which it stays under 1 just above the plasmon, is looked for only where the plasmon lies under 5 eV.", "At 633 nm, depending on the polarisation, it reflects 52% along a, 55% along b and 50% along c, a contrast of 5 points.", "The absorption of a small sphere of it in water has no strong, clear peak between 0.5 and 5 eV, but rises to 46 μm² per μm³ by 5 eV. The sphere's plasmon needs ε₁ near −3.5 and a small ε₂.", "From 4.42 eV to 7.29 eV, ε₁ is negative for one polarisation and positive for another, and that is the widest of several such stretches. But to count as hyperbolic it has to be larger in size than ε₂ in both, and no such range is 0.05 eV wide. Within that stretch it comes nearest at 5.69 eV, where ε is −1.5 + 11i along a, 1.1 + 8.8i along b and 1.3 + 10i along c."]}, "run_times": {"this_property": ["r²SCAN single point with independent-particle optics (10 atoms, 640 k-points, 320-point k-mesh for the optics, 93 bands, k·p interpolation between the k-points): 77 s on 4 vCPUs (AMD EPYC)."]}}